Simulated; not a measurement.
{"formula": "CaGaO(BO3)", "space_group": "Ccc2", "property": "Raman spectrum", "method": {"name": "harmonic modes at Γ, from force constants, Born charges and Raman tensors by perturbation theory in r²SCAN, with Placzek's formula for a powder's areas at 532 nm and 300 K, off resonance", "program": "The DFT code, with our own scripts for the modes, their symmetries and their areas", "known_error": "In our tests on 40 insulators, half of 110 measured Raman lines were met within 1.4%, and nine in ten within 7%; the line of largest area was the one that is measured strongest in 8 of 10 crystals (whose spectra we took from memory), and no efficiency was set against a measured one."}, "notes": ["Strongest means of largest area. Widths aren't calculated, and a narrow line may stand taller.", "Only a few kinds of bond are examined in naming a mode's motion, so it may also stretch others.", "The remaining notes are on the crystal's structure and ground state.", "The gap in r²SCAN is typically 20 to 30% too narrow, by our tests."], "caution": "Some of these results are doubtful; see the notes after them.", "structure": {"cell": {"a": 8.302, "b": 15.485, "c": 5.846}, "sites": [["Ca", "8d", 0.1421, 0.0909, 0], ["Ga", "8d", 0.0178, 0.2941, 0.2731], ["B", "8d", 0.24, 0.3917, 0.5401], ["O", "8d", 0.0368, 0.2288, 0.0182], ["O", "8d", 0.129, 0.0569, 0.5735], ["O", "8d", 0.1528, 0.3701, 0.7333], ["O", "8d", 0.1971, 0.3641, 0.3229]], "relaxed_in": "r²SCAN", "starting_structure": "a measured one from the Crystallography Open Database"}, "values": {"lines_allowed_by_symmetry": 81, "strongest_line_cm-1": 645, "strongest_line_percent_of_area": 21, "strongest_line_efficiency_1e-9_per_cm_per_sr": 24, "total_efficiency_1e-9_per_cm_per_sr": 120, "lines": [{"frequency_cm-1": 72, "symmetry": "B2", "area_percent_of_strongest": 3, "kinetic_energy_and_motion": "Ga 57%, O 29%"}, {"frequency_cm-1": 76, "symmetry": "A2", "area_percent_of_strongest": 4, "kinetic_energy_and_motion": "O 73%; shifts BO₃ groups"}, {"frequency_cm-1": 95, "symmetry": "A1", "area_percent_of_strongest": 17, "kinetic_energy_and_motion": "O 52%, Ga 42%"}, {"frequency_cm-1": 97, "symmetry": "A2", "area_percent_of_strongest": 3, "kinetic_energy_and_motion": "Ga 56%, O 30%"}, {"frequency_cm-1": 106, "symmetry": "A1", "area_percent_of_strongest": 11, "kinetic_energy_and_motion": "Ga 53%, O 39%"}, {"frequency_cm-1": 122, "symmetry": "B1", "area_percent_of_strongest": 4, "kinetic_energy_and_motion": "O 45%, Ga 33%, Ca 19%"}, {"frequency_cm-1": 127, "symmetry": "B1", "area_percent_of_strongest": 2, "kinetic_energy_and_motion": "O 63%, Ca 20%"}, {"frequency_cm-1": 127, "symmetry": "B2", "area_percent_of_strongest": "<1", "kinetic_energy_and_motion": "Ga 45%, O 44%"}, {"frequency_cm-1": 129, "symmetry": "A2", "area_percent_of_strongest": 2, "kinetic_energy_and_motion": "Ga 60%, O 38%"}, {"frequency_cm-1": 137, "symmetry": "A1", "area_percent_of_strongest": 1, "kinetic_energy_and_motion": "Ca 52%, Ga 37%"}, {"frequency_cm-1": 142, "symmetry": "B2", "area_percent_of_strongest": 4, "kinetic_energy_and_motion": "Ca 56%, Ga 23%, O 17%"}, {"frequency_cm-1": 145, "symmetry": "B1", "area_percent_of_strongest": 4, "kinetic_energy_and_motion": "O 57%, Ga 16%, Ca 15%; shifts BO₃ groups"}, {"frequency_cm-1": 158, "symmetry": "B2", "area_percent_of_strongest": "<1", "kinetic_energy_and_motion": "O 75%, Ga 19%; turns BO₃ groups"}, {"frequency_cm-1": 166, "symmetry": "A2", "area_percent_of_strongest": 1, "kinetic_energy_and_motion": "Ca 62%, O 31%"}, {"frequency_cm-1": 176, "symmetry": "B1", "area_percent_of_strongest": "<1", "kinetic_energy_and_motion": "Ca 69%, O 22%"}, {"frequency_cm-1": 179, "symmetry": "A1", "area_percent_of_strongest": "<1", "kinetic_energy_and_motion": "O 68%, Ga 16%"}, {"frequency_cm-1": 185, "symmetry": "A2", "area_percent_of_strongest": "<1", "kinetic_energy_and_motion": "Ca 58%, O 34%"}, {"frequency_cm-1": 192, "symmetry": "B2", "area_percent_of_strongest": "<1", "kinetic_energy_and_motion": "Ca 59%, O 36%"}, {"frequency_cm-1": 198, "symmetry": "B2", "area_percent_of_strongest": "<1", "kinetic_energy_and_motion": "O 88%"}, {"frequency_cm-1": 208, "symmetry": "A1", "area_percent_of_strongest": 14, "kinetic_energy_and_motion": "O 63%, Ca 33%"}, {"frequency_cm-1": 210, "symmetry": "B1", "area_percent_of_strongest": 1, "kinetic_energy_and_motion": "O 85%; turns BO₃ groups"}, {"frequency_cm-1": 221, "symmetry": "A2", "area_percent_of_strongest": 6, "kinetic_energy_and_motion": "Ca 49%, O 44%"}, {"frequency_cm-1": 225, "symmetry": "B1", "area_percent_of_strongest": 8, "kinetic_energy_and_motion": "O 49%, Ca 41%"}, {"frequency_cm-1": 226, "symmetry": "B2", "area_percent_of_strongest": 4, "kinetic_energy_and_motion": "O 49%, Ca 33%"}, {"frequency_cm-1": 230, "symmetry": "A1", "area_percent_of_strongest": 26, "kinetic_energy_and_motion": "O 71%"}, {"frequency_cm-1": 232, "symmetry": "A2", "area_percent_of_strongest": 6, "kinetic_energy_and_motion": "O 64%, Ca 28%"}, {"frequency_cm-1": 246, "symmetry": "B1", "area_percent_of_strongest": 6, "kinetic_energy_and_motion": "Ca 40%, Ga 33%, O 26%"}, {"frequency_cm-1": 246, "symmetry": "B2", "area_percent_of_strongest": 2, "kinetic_energy_and_motion": "O 50%, Ga 25%, Ca 15%"}, {"frequency_cm-1": 248, "symmetry": "A1", "area_percent_of_strongest": 4, "kinetic_energy_and_motion": "O 47%, Ca 32%, Ga 18%"}, {"frequency_cm-1": 258, "symmetry": "A1", "area_percent_of_strongest": 11, "kinetic_energy_and_motion": "O 55%, Ca 25%"}, {"frequency_cm-1": 260, "symmetry": "B1", "area_percent_of_strongest": 4, "kinetic_energy_and_motion": "O 59%, Ga 22%, Ca 16%"}, {"frequency_cm-1": 260, "symmetry": "A2", "area_percent_of_strongest": 1, "kinetic_energy_and_motion": "O 59%, Ga 20%, Ca 19%"}, {"frequency_cm-1": 263, "symmetry": "B2", "area_percent_of_strongest": 4, "kinetic_energy_and_motion": "Ca 47%, O 35%, Ga 15%"}, {"frequency_cm-1": 276, "symmetry": "A1", "area_percent_of_strongest": 2, "kinetic_energy_and_motion": "Ca 72%, O 20%"}, {"frequency_cm-1": 282, "symmetry": "A2", "area_percent_of_strongest": 5, "kinetic_energy_and_motion": "O 73%, Ga 16%; turns BO₃ groups"}, {"frequency_cm-1": 302, "symmetry": "B1", "area_percent_of_strongest": "<1", "kinetic_energy_and_motion": "Ga 53%, O 28%, Ca 17%"}, {"frequency_cm-1": 316, "symmetry": "A2", "area_percent_of_strongest": 8, "kinetic_energy_and_motion": "Ga 48%, O 36%"}, {"frequency_cm-1": 316, "symmetry": "A1", "area_percent_of_strongest": 21, "kinetic_energy_and_motion": "O 68%, Ca 23%; turns BO₃ groups"}, {"frequency_cm-1": 329, "symmetry": "B1", "area_percent_of_strongest": "<1", "kinetic_energy_and_motion": "O 69%"}, {"frequency_cm-1": 337, "symmetry": "A2", "area_percent_of_strongest": 4, "kinetic_energy_and_motion": "O 55%, Ca 24%, Ga 18%"}, {"frequency_cm-1": 343, "symmetry": "B2", "area_percent_of_strongest": "<1", "kinetic_energy_and_motion": "O 69%, Ca 25%; turns BO₃ groups"}, {"frequency_cm-1": 346, "symmetry": "A1", "area_percent_of_strongest": 2, "kinetic_energy_and_motion": "O 79%; turns BO₃ groups"}, {"frequency_cm-1": 357, "symmetry": "B2", "area_percent_of_strongest": 4, "kinetic_energy_and_motion": "O 82%; turns BO₃ groups"}, {"frequency_cm-1": 359, "symmetry": "B1", "area_percent_of_strongest": 2, "kinetic_energy_and_motion": "O 77%; turns BO₃ groups"}, {"frequency_cm-1": 376, "symmetry": "A2", "area_percent_of_strongest": "<1", "kinetic_energy_and_motion": "O 76%; turns BO₃ groups"}, {"frequency_cm-1": 428, "symmetry": "B1", "area_percent_of_strongest": "<1", "kinetic_energy_and_motion": "O 57%, Ga 25%, B 16%; shifts BO₃ groups"}, {"frequency_cm-1": 438, "symmetry": "B2", "area_percent_of_strongest": "<1", "kinetic_energy_and_motion": "O 64%, B 20%, Ga 15%; shifts BO₃ groups"}, {"frequency_cm-1": 451, "symmetry": "A2", "area_percent_of_strongest": 8, "kinetic_energy_and_motion": "O 58%, Ga 25%, B 16%; shifts BO₃ groups"}, {"frequency_cm-1": 464, "symmetry": "A1", "area_percent_of_strongest": 69, "kinetic_energy_and_motion": "O 62%, B 23%; shifts BO₃ groups"}, {"frequency_cm-1": 596, "symmetry": "A1", "area_percent_of_strongest": 46, "kinetic_energy_and_motion": "O 84%; stretches Ga–O"}, {"frequency_cm-1": 602, "symmetry": "B1", "area_percent_of_strongest": "<1", "kinetic_energy_and_motion": "O 77%, Ga 22%; stretches Ga–O"}, {"frequency_cm-1": 618, "symmetry": "A2", "area_percent_of_strongest": 6, "kinetic_energy_and_motion": "O 77%, Ga 23%; stretches Ga–O"}, {"frequency_cm-1": 631, "symmetry": "B2", "area_percent_of_strongest": "<1", "kinetic_energy_and_motion": "O 87%; stretches Ga–O"}, {"frequency_cm-1": 639, "symmetry": "B2", "area_percent_of_strongest": "<1", "kinetic_energy_and_motion": "O 92%; bends BO₃ groups"}, {"frequency_cm-1": 645, "symmetry": "A1", "area_percent_of_strongest": 100, "kinetic_energy_and_motion": "O 98%; bends BO₃ groups"}, {"frequency_cm-1": 650, "symmetry": "A2", "area_percent_of_strongest": 10, "kinetic_energy_and_motion": "O 95%; bends BO₃ groups"}, {"frequency_cm-1": 655, "symmetry": "B1", "area_percent_of_strongest": "<1", "kinetic_energy_and_motion": "O 94%; bends BO₃ groups"}, {"frequency_cm-1": 676, "symmetry": "B2", "area_percent_of_strongest": 7, "kinetic_energy_and_motion": "O 83%, Ga 17%; stretches Ga–O"}, {"frequency_cm-1": 677, "symmetry": "A1", "area_percent_of_strongest": "<1", "kinetic_energy_and_motion": "O 84%, Ga 16%; stretches Ga–O"}, {"frequency_cm-1": 702, "symmetry": "B1", "area_percent_of_strongest": "<1", "kinetic_energy_and_motion": "O 85%; bends BO₃ groups"}, {"frequency_cm-1": 703, "symmetry": "A1", "area_percent_of_strongest": "<1", "kinetic_energy_and_motion": "O 86%; bends BO₃ groups"}, {"frequency_cm-1": 706, "symmetry": "B2", "area_percent_of_strongest": "<1", "kinetic_energy_and_motion": "O 77%, B 18%; bends BO₃ groups"}, {"frequency_cm-1": 706, "symmetry": "A2", "area_percent_of_strongest": 1, "kinetic_energy_and_motion": "O 50%, B 49%; bends BO₃ groups"}, {"frequency_cm-1": 710, "symmetry": "B1", "area_percent_of_strongest": "<1", "kinetic_energy_and_motion": "B 74%, O 26%; bends BO₃ groups"}, {"frequency_cm-1": 710, "symmetry": "B2", "area_percent_of_strongest": "<1", "kinetic_energy_and_motion": "B 63%, O 36%; bends BO₃ groups"}, {"frequency_cm-1": 712, "symmetry": "A2", "area_percent_of_strongest": "<1", "kinetic_energy_and_motion": "O 59%, B 39%; bends BO₃ groups"}, {"frequency_cm-1": 722, "symmetry": "A1", "area_percent_of_strongest": 1, "kinetic_energy_and_motion": "B 74%, O 25%; bends BO₃ groups"}, {"frequency_cm-1": 748, "symmetry": "B1", "area_percent_of_strongest": "<1", "kinetic_energy_and_motion": "O 95%; stretches Ga–O"}, {"frequency_cm-1": 749, "symmetry": "A2", "area_percent_of_strongest": "<1", "kinetic_energy_and_motion": "O 94%; stretches Ga–O"}, {"frequency_cm-1": 967, "symmetry": "B1", "area_percent_of_strongest": "<1", "kinetic_energy_and_motion": "O 98%; stretches B–O symmetrically"}, {"frequency_cm-1": 969, "symmetry": "A2", "area_percent_of_strongest": 1, "kinetic_energy_and_motion": "O 98%; stretches B–O symmetrically"}, {"frequency_cm-1": 971, "symmetry": "B2", "area_percent_of_strongest": "<1", "kinetic_energy_and_motion": "O 98%; stretches B–O symmetrically"}, {"frequency_cm-1": 973, "symmetry": "A1", "area_percent_of_strongest": 7, "kinetic_energy_and_motion": "O 99%; stretches B–O symmetrically"}, {"frequency_cm-1": 1234, "symmetry": "B2", "area_percent_of_strongest": "<1", "kinetic_energy_and_motion": "B 74%, O 26%; stretches B–O antisymmetrically"}, {"frequency_cm-1": 1236, "symmetry": "A1", "area_percent_of_strongest": "<1", "kinetic_energy_and_motion": "B 74%, O 26%; stretches B–O antisymmetrically"}, {"frequency_cm-1": 1268, "symmetry": "B1", "area_percent_of_strongest": "<1", "kinetic_energy_and_motion": "B 71%, O 28%; stretches B–O antisymmetrically"}, {"frequency_cm-1": 1279, "symmetry": "A2", "area_percent_of_strongest": "<1", "kinetic_energy_and_motion": "B 71%, O 28%; stretches B–O antisymmetrically"}, {"frequency_cm-1": 1296, "symmetry": "B1", "area_percent_of_strongest": "<1", "kinetic_energy_and_motion": "B 75%, O 25%; stretches B–O antisymmetrically"}, {"frequency_cm-1": 1317, "symmetry": "B2", "area_percent_of_strongest": "<1", "kinetic_energy_and_motion": "B 74%, O 26%; stretches B–O antisymmetrically"}, {"frequency_cm-1": 1320, "symmetry": "A2", "area_percent_of_strongest": "<1", "kinetic_energy_and_motion": "B 73%, O 27%; stretches B–O antisymmetrically"}, {"frequency_cm-1": 1364, "symmetry": "A1", "area_percent_of_strongest": 13, "kinetic_energy_and_motion": "B 71%, O 29%; stretches B–O antisymmetrically"}], "optical_modes_by_where_symmetry_allows_them": {"Raman": "21A2", "Raman and infrared": "20A1 + 20B1 + 20B2"}, "mean_electronic_permittivity": 2.71}, "ground_state": {"method": "r²SCAN", "program": "dft", "energy_above_hull_meV_per_atom": 10, "magnetic_order": "none"}, "notes_on_the_results": {"notes": ["The line at 464 cm⁻¹ is 69% as strong as the strongest, so the calculation's error could make them change places.", "In the vibration at 645 cm⁻¹, with the largest move of an atom taken as 0.1 Å, the first-order changes of length include −0.02 to +0.04 Å for B–O (1.36 to 1.39 Å long, and changing most at 1.38), +0.02 to +0.06 Å for Ga–O (1.81 to 1.86 Å long, and changing most at 1.86) and −0.10 to +0.03 Å for Ca–O (2.31 to 2.55 Å long, and changing most at 2.41).", "For the three strongest lines, the sites with at least 15% of the kinetic energy are: O4 (43%), O3 (30%) and O1 (20%) in the A1 line at 645 cm⁻¹; O2 (39%) and B (23%) in the A1 line at 464 cm⁻¹; O1 (67%) in the A1 line at 596 cm⁻¹. An element's sites are numbered in the structure's order.", "Polar modes are given at their transverse frequencies, with only the Raman area that is scattered within about 15 cm⁻¹ of those. Their longitudinal and oblique waves scatter at other frequencies, up to 1369 cm⁻¹, and are left out of the lines, the total and the shares.", "A separate calculation of its harmonic spectrum, by frozen waves, found no imaginary mode at its own wavevectors."]}, "run_times": {"this_property": ["r²SCAN DFPT Γ-point phonons, permittivity and Born charges with their ground state (28 atoms, 24 k-points, further k-points of its own for the field's response): 82 s on 16 vCPUs (AMD EPYC).", "r²SCAN DFPT Raman tensors and χ⁽²⁾ with their ground state (28 atoms, 12 k-points, 36-point k-mesh for the density and further k-points of its own for the field's response): 2.4 min on 16 vCPUs (AMD EPYC).", "Together these used 59 vCPU-minutes."]}}